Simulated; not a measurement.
{"formula": "MnPd6Zn", "space_group": "P4/mmm", "property": "altermagnetism and spin splitting", "method": {"name": "r²SCAN", "program": "dft", "known_error": "Its classing of a given order agreed with a second analysis for all 137 antiferromagnets in our tests, so it is as sure as the calculated order and structure."}, "notes": ["The remaining notes are on the crystal's structure and ground state.", "r²SCAN can give a metal moments that are too large, or that the real one lacks, and can choose the wrong order."], "values": {"is_altermagnet": false, "largest_spin_moment_within_a_sphere_μB": 4.13}, "structure": {"cell": {"a": 3.891, "c": 7.749}, "sites": [["Mn", "1a", 0, 0, 0], ["Pd", "1c", 0.5, 0.5, 0], ["Pd", "1d", 0.5, 0.5, 0.5], ["Pd", "4i", 0, 0.5, 0.2516], ["Zn", "1b", 0, 0, 0.5]], "relaxed_in": "r²SCAN", "starting_structure": "a calculated one from the Alexandria database"}, "ground_state": {"method": "r²SCAN", "program": "dft", "energy_above_hull_meV_per_atom": 24, "magnetic_order": "antiferromagnetic"}, "notes_on_the_results": {"notes": ["In the calculated order, spins are parallel out to 5.50 Å, and opposed in all of the Mn–Mn pairs at 7.75 Å and in none at 7.78 Å. The real crystal's pattern can be another.", "It isn't an altermagnet, since a translation takes one spin's atoms to the other's, which makes the two spins' bands the same at every k-point. None of the orders that were searched is one."]}}